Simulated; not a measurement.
{"formula": "Ca2MoO4F", "space_group": "C2/m", "property": "refractive index and optical absorption", "method": {"name": "r²SCAN+U by independent particles, moved to HSE06's gap, without excitons, local fields, phonons or spin–orbit coupling", "program": "dft", "known_error": "We have no test on magnets, and in our tests on 54 other crystals with direct gaps over 1.2 eV, it missed the refractive index measured below the gap by 3% on average."}, "notes": ["In a magnet one shift for all transitions is crude, and those within an ion's own shell, which colour many such crystals, are missing. Its magnetic order, with its orbitals, has less symmetry than the given structure, and so adds to any difference between polarisations. Domains, or warmth, would average that part out.", "The onsets share the error of HSE06's gap. In our one test on a magnet of a 4d or 5d metal HSE06's gap was about 2 eV wider than the measured one, and in 44 magnetic insulators of 3d metals it missed by 0.7 eV on average.", "The remaining notes are on the crystal's structure and ground state.", "The gap in r²SCAN+U may be too narrow, but a U on Mo or W can also open a gap in a crystal that is really a metal.", "r²SCAN+U can choose the wrong magnetic order, or give one to a crystal that really has none.", "A U can give moments to a compound with one d electron that really has none, as it does the metal SrVO₃, and VO₂, whose ions really pair."], "caution": "Some of these results are doubtful; see the notes after them.", "structure": {"cell": {"a": 9.96, "b": 3.184, "c": 6.665, "beta": 115.56}, "sites": [["Ca", "4i", 0.1787, 0, 0.693], ["Mo", "2a", 0, 0, 0], ["O", "4i", 0.1466, 0, 0.2921], ["O", "4i", 0.3882, 0, 0.0599], ["F", "2d", 0, 0.5, 0.5]], "relaxed_in": "r²SCAN+U (U = 2.7 eV on Mo)", "starting_structure": "a calculated one from the Alexandria database"}, "values": {"refractive_index_at_long_wavelengths": 2.13, "electronic_permittivity": 4.56, "refractive_index_at_589_nm": 2.23, "refractive_index_at_589_nm_by_polarisation": {"at 23° from a": 2.02, "along b": 2.23, "at 49° from c": 2.41}, "birefringence_at_long_wavelengths": 0.327, "birefringence_at_589_nm": 0.388, "abbe_number": 15, "onset_of_direct_absorption_at_1_per_μm_eV": 3.13, "onset_above_band_gap_eV": 0.38, "onset_of_direct_absorption_at_10_per_μm_eV": 3.44, "direct_absorption_at_589_nm_per_μm": 0, "efficiency_of_an_ideal_solar_cell_0.5_μm_thick_by_direct_absorption_percent": 3.7}, "ground_state": {"method": "r²SCAN+U", "program": "dft", "energy_above_hull_meV_per_atom": 78, "magnetic_order": "antiferromagnetic"}, "notes_on_the_results": {"notes": ["Every transition is moved up by 0.38 eV, which makes the least direct gap 2.76 eV, as in HSE06. That is also its band gap, to within 0.02 eV.", "The transition across r²SCAN+U's least direct gap is forbidden or nearly so: its Kane energy 2|p|²/m is under 0.01 eV. The first transition at that point whose mean Kane energy is 1 eV or more lies 1.64 eV higher.", "Direct absorption that is under 1 per μm, but can still matter in a thick piece, begins at the least direct gap of 2.76 eV.", "Some polarisation reaches 1 per μm at 2.79 eV, but from 2.83 to 3.11 eV none does, and only at 3.84 eV do they all. The first polarisation lies at 31° from b and the last at 24° from c, 80° apart. In between, the strongest absorption falls back to 0.35 per μm, at 2.87 eV.", "Up to 10 eV, the mean ε₂, smoothed by 0.1 eV, has peaks of 1.1 at 3.5 eV, 5.3 at 5.1 eV, 4.3 at 7.4 eV and 4.8 at 8.9 eV.", "Sunlight (AM1.5G) offers 3.5 mA/cm² above the band gap of 2.75 eV, of which a film 500 nm thick on a mirror, with no reflection at its front, absorbs 1.6. With only the radiative loss of a perfect absorber with that gap, a film's efficiency would be 3.7%.", "A weaker band lies below the main absorption, and the onset at 1 per μm may be either's.", "The remaining notes are on the crystal's structure and ground state.", "In its magnetic order, a distortion shifts atoms by up to 0.06 Å, which is averaged out in the structure that is given.", "A U works against bonds between atoms of Mo or W, and favours moments in their place. In this crystal, atoms of Mo or W have moments, and their polyhedra share edges or faces. Not all such neighbours really bond. But if these do, their moments, their couplings and the gap may be false, and a form with shorter bonds may be more stable. An oxide may also seem much more stable than it is: of 36 with such moments, the U lowered the energy above the hull in 28, and by over 100 meV per atom in 11."]}, "run_times": {"this_property": ["HSE06 single point with band energies, 2 runs (32 atoms, 18 k-points, bands at 6 k-points, spin-polarised): 73 to 84 s each on 16 vCPUs (AMD EPYC).", "PBEsol+U single point, 2 runs (32 atoms, 8 k-points, spin-polarised): 12 to 14 s each on 4 vCPUs (AMD EPYC).", "PBEsol+U search for the lowest filling of the orbitals (32 atoms, 8 k-points, spin-polarised, light settings): 44 s on 4 vCPUs (AMD EPYC).", "r²SCAN+U single point with independent-particle optics (32 atoms, 120 k-points, 277 bands, k·p interpolation between the k-points, spin-polarised): 4.4 min on 16 vCPUs (AMD EPYC).", "r²SCAN+U single point with independent-particle optics (32 atoms, 120 k-points, 1 k-point for the optics, 104 empty bands, spin-polarised): 93 s on 16 vCPUs (AMD EPYC).", "Together these used 2.4 vCPU-hours."]}}